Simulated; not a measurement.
{"formula": "Sc2Zr2BiAs", "space_group": "I4mm", "property": "Bader charges", "method": {"name": "r²SCAN, with Bader's analysis of the density", "program": "our DFT code", "known_error": "In our tests on over 100 crystals, our DFT code's and VASP's mean charges of an element differed by 0.01 e in the median, and by about 0.3 e at most, in perchlorates, where our DFT code's match a calculation with all the electrons."}, "notes": ["A Bader charge is not an oxidation state: in a salt it's usually smaller, and in an alloy it also counts how the atoms share the space.", "Our own script averages the atoms' charges, and gives any maximum of the density on a bond between two like atoms of a non-metal or metalloid to those atoms.", "Electrons between the atoms, as in an electride, count as an atom's unless the density has a maximum there.", "The values leave out spin–orbit coupling."], "values": {"mean_charges_e": {"Sc": 1.42, "Zr": 0.52, "Bi": -1.89, "As": -1.99}, "mean_basin_volumes_Å3": {"Sc": 13.1, "Zr": 19.3, "Bi": 36.9, "As": 30.5}}, "structure": {"cell": {"a": 4.095, "c": 15.79}, "sites": [["Sc", "2a", 0, 0, 0], ["Sc", "2a", 0, 0, 0.3551], ["Zr", "4b", 0, 0.5, 0.1636], ["Bi", "2a", 0, 0, 0.8126], ["As", "2a", 0, 0, 0.5315]], "relaxed_in": "r²SCAN", "starting_structure": "a calculated one from the Open Quantum Materials Database"}, "ground_state": {"method": "r²SCAN", "program": "our DFT code", "energy_above_hull_meV_per_atom": 87, "magnetic_order": "none"}, "run_times": {"this_property": ["Our DFT code, r²SCAN single point with Bader charges (6 atoms, 800 k-points): 24 s on 4 vCPUs (AMD EPYC)."]}}